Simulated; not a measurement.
{"formula": "Ta4ZnGe", "space_group": "P4/mcc", "property": "optical response and colour of a metal", "method": {"name": "r²SCAN", "program": "dft", "known_error": "In our tests on 21 metals, its reflectance near 633 nm missed the measured one by 4 percentage points in the median, but by 19 to 28 in copper, TiN and AuAl₂, and in an earlier test by 38 in VN."}, "notes": ["The spectrum is that of independent particles, without local fields or spin–orbit coupling. The free electrons' damping isn't calculated, but taken as 0.1 eV. The transitions between bands are smeared by 0.1 eV, and their lifetimes, which would smooth peaks and dips, are left out.", "A reflectance is a flat surface's at normal incidence, and the colour is that of its mirror reflection in daylight. They and ε are means over polarisations. The film is free-standing and has that mean ε, and the sunlight is AM1.5G. The sphere is far smaller than the wavelength, and a value for a range is a mean over photon energy.", "The lowest plasmon is taken as the first energy at which ε₁ rises through zero with an ε₂ under 2, or under 5 if that zero is sharp. The strongest peak of energy loss can lie far higher. Over 8 eV ε₁ often grazes zero, so the plasmon can be many eV wide, and another zero could have counted. Its energy hasn't been tested against measurement."], "values": {"unscreened_plasma_energy_of_free_electrons_eV": 3.57, "least_unscreened_plasma_energy_over_polarisations_eV": 2.78, "polarisation_of_plasmon_and_onset": "along c", "lowest_plasmon_eV": 19.83, "interband_onset_eV": null, "reflectance_percent": {"450 nm": 51, "550 nm": 54, "633 nm": 53, "650 nm": 53}, "permittivity_at_633_nm": {"ε1": 8.1, "ε2": 24}, "interband_ε2": {"0.5 eV": 41, "0.75 eV": 31, "1 eV": 25, "1.25 eV": 24, "1.5 eV": 24, "2 eV": 24, "3 eV": 17, "5 eV": 10}, "colour_CIELAB": {"L*": 78, "a*": -1, "b*": 2, "C*": 3}, "sunlight_absorbed_by_an_opaque_piece_percent": 45, "daylight_through_a_10_nm_film_percent": 18, "width_of_hyperbolic_range_eV": 0.0, "absorption_of_a_small_sphere_in_water_um2_per_um3": {"400 to 700 nm": 12, "700 to 1350 nm": 4.6}, "mean_interband_ε2_from_800_to_2500_nm": 28}, "structure": {"cell": {"a": 6.24, "c": 5.112}, "sites": [["Ta", "8m", 0.1554, 0.3408, 0], ["Zn", "2a", 0, 0, 0.25], ["Ge", "2c", 0.5, 0.5, 0.25]], "relaxed_in": "r²SCAN", "starting_structure": "a calculated one from the Alexandria database"}, "ground_state": {"method": "r²SCAN", "program": "dft", "energy_above_hull_meV_per_atom": 56, "magnetic_order": "none"}, "notes_on_the_results": {"notes": ["The free electrons' plasma energy is 3.57 eV (2.8 across c and 4.8 along c). The plasmon is given for light polarised along c, where the crystal conducts best. That polarisation's ε₁ first rises through zero at 1.27 eV, but with an ε₂ of 21 that is too damped to count as a plasmon. The lowest zero that is sharp, or has little loss, is the plasmon at 19.83 eV.", "For light polarised along c, the ε₂ of the transitions between bands is already over 1 at 0.3 eV, the lowest energy that is looked at, so no onset is given. A clear window, in which it stays under 1 just above the plasmon, is looked for only where the plasmon lies under 5 eV.", "At 633 nm, depending on the polarisation, it reflects 54% across c and 51% along c, a contrast of 3 points.", "The absorption of a small sphere of it in water has no strong, clear peak between 0.5 and 5 eV, but rises to 45 μm² per μm³ by 5 eV. The sphere's plasmon needs ε₁ near −3.5 and a small ε₂.", "From 4.78 eV to 5.59 eV, ε₁ is negative for one polarisation and positive for another, and that is the widest of several such stretches. But to count as hyperbolic it has to be larger in size than ε₂ in both, and no such range is 0.05 eV wide. Within that stretch it comes nearest at 5.04 eV, where ε is −0.91 + 10i across c and 3.0 + 10i along c."]}, "run_times": {"this_property": ["r²SCAN single point with independent-particle optics (12 atoms, 300 k-points, 150-point k-mesh for the optics, 180 bands, k·p interpolation between the k-points): 3.4 min on 4 vCPUs (Intel Xeon)."]}}